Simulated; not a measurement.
{"defect": "a regular Si atom, as a place where a carrier may trap itself", "place": "0.9 Å into the amorphous SiO₂ from interface 2, the first interface of SiO₂ with HfO₂", "stack": "HfO₂/SiO₂ on Si(110)", "series": ["regular sites of one stack as traps, in a stack of HfO₂/SiO₂ on Si(110)"], "model": "The clean cell has 290 atoms and is 10.9 × 11.5 Å in the plane. It repeats 15 Å of Si, 5 Å of amorphous SiO₂, 10 Å of amorphous HfO₂ and 5 Å of amorphous SiO₂, with no vacuum. The cell is a periodic stack of 15 Å of Si(110), at its own r²SCAN lattice in the plane, and 10 Å of amorphous HfO₂, of about 8.9 g/cm³, with 5 Å of amorphous SiO₂ between them on each side. The channel's two faces have 20 Si–O and 4 Si–H bonds. The film has just enough oxygen to close every shell. The learned potentials NEP89 and PET-MAD melted the film and cooled it over about 160 ps, with restraints that kept the faces' chosen bonds, the layers and a small dipole, and kept it from crystallising. It was chosen from several such quenches for a clean gap and a weak field in the channel, in r²SCAN. r²SCAN made and undid 24 defects in it, to let it settle, and relaxed its atoms and its period. A real interface has many local structures, and this is only one model.", "method": "Plane-wave PAW DFT in our DFT code, with waves that fade out about a cutoff of 510 eV and end at 561, the one k-point (¼, ¼, ¼) and 0.01 eV of Gaussian smearing. The meta-GGA r²SCAN and the screened hybrid HSE06 each relaxed all the atoms, at a fixed lattice. The learned potential PET-MAD, which knows no charge, relaxed 40 starts near this site and proposed 6 forms. Rough neutral single points, and then the relaxed states' orbitals, suggested which charges could be stable with the Fermi level between about -1.6 and 2.7 eV on HSE06's scale below. No charge past ±4 was tried, nor past ±2 in a cell that differs from the clean one only by an O atom or an added H. r²SCAN relaxed the likeliest forms, and some that were built by rule, with the charge 0 or −1. In each charge that it held, it also relaxed any new form among the lowest two that another learned potential found from those forms and 32 or more distortions. That search had two rounds, whose starts and forms are counted together, repeats included. The second had more and other distortions, and handed up to twice as many forms to r²SCAN. HSE06 relaxed the lowest of them and further starts, with the charge 0 or −1. Each charge's lowest state was then solved again, in every functional, with a free spin and a search for lower electronic states. A charge counts only if it stays at the defect. Its periodic images are removed by this study's own solution of Komsa and Pasquarello's model, with a Gaussian charge and a fitted dipole between layers of calculated permittivity, lined up at the far atoms. As a check, HSE06 relaxed each state again in a cell of twice the area, without that search. A layer's band edges are calculated apart, in the same functional on a k-mesh, and lined up by the potential at its inner atoms. They are the bulk material's, and lack a thin layer's confinement, though a monolayer's are those of the lone sheet. A crystal's have r²SCAN's shift from spin–orbit coupling, which nothing else has, and a glass's lie in the tails of its bands. No energy has vibrations or temperature.", "known_errors": "Against 10 measured levels of dangling bonds at Si and SiC under SiO₂, HSE06 was 0.58 eV off on average (28% of the gap). That failed our check, as it did no better between like cases than predicting no change. On Si its +1/0 levels were on average 0.31 eV too low (28%), and its 0/−1 levels 0.13 eV too high (12%). On SiC those of a C adatom over a second-layer C, which may not be the measured centre, were 2.01 eV too high (62%). Against 46 measured levels of main-group defects in bulk crystals, placed in the middle of such stacks' channels, HSE06 gave a value for 43, and was 0.13 eV off on average (7% of the gap). That missed our marks, but beat predicting no change between like cases. Against 24 measured levels of transition metals placed likewise, HSE06 was 0.18 eV off on average (13% of the gap). That passed our check. Against 9 measured levels in insulators, which are less surely assigned, HSE06 gave a value for 7, and was 0.54 eV off on average (8% of the insulator's calculated gap), mostly too low. That missed our marks, but beat predicting no change between like cases. Against 36 measured valence offsets at insulators, HSE06 was 0.73 eV off on average (36% of their size), mostly too low. That missed our marks, but beat predicting no change between like cases. HSE06's isotropic hyperfine couplings were a median of 22% from 9 measured ones. That missed our marks, but beat predicting no change between like cases. This stack's HSE06 barrier for holes from Si into amorphous SiO₂, as a mean over its interfaces, is 0.91 eV (20%) under the median of 4 laboratories' measurements. This stack's HSE06 barrier for holes from amorphous HfO₂ into amorphous SiO₂, as a mean over its interfaces, is 0.26 eV (25%) under the median of 2 laboratories' measurements. This stack's HSE06 barrier for electrons from the valence edge of Si into amorphous SiO₂, as a mean over its interfaces, is 0.33 eV (8%) under the median of 2 laboratories' measurements. A 4×4 k-mesh moved r²SCAN's formation energies of seven defects by up to 0.03 eV (about 1%) in a stack on Si that is 12 Å wide, and a Si vacancy's by 0.18 eV (about 5%) in one of 11 Å. The search for forms had one round unless the method says two, and it can miss a lower one, above all in a glass. After one round, a harder search put some charge over 0.1 eV lower in r²SCAN in 18 of 70 random defects, by 0.55 eV on average (19% of those formation energies) and up to 1.3. After two, a third round did so in 8 of 50 others, by 0.47 eV on average (23% of those formation energies) and up to 1.0. A state with fewer than two unpaired electrons had our DFT code's light search for lower electronic states, and its standard one lowered none of 180 such states. In 139 defects, VASP's r²SCAN levels on the same structures differed by 0.02 eV on average (0.8% of the first layer's HSE06 gap).", "notes": ["The clean stack has this site as it stands, so the formation energies are only those of charging or reshaping it.", "None of the other charges that were tried gave HSE06 a deep level in that range. This cell can't show a shallow level.", "The defect may have further levels in its own layer's wider gap, since a charge whose orbital lies in the bands of Si can't be kept on it here."], "conventions": "Edges, levels and orbitals count from each functional's own valence edge of Si, where that layer comes nearest to the defect. A formation energy has the Fermi level there. Atoms keep their numbers in the clean stack. The near atoms' places count from the defect's centre, with z across the layers. Each is at its periodic image nearest that, so a bond may cross the cell's edge. An IAO charge is an atom's charge in our DFT code's intrinsic atomic orbitals.", "the_site_in_the_clean_stack_in_HSE06": {"atoms": [{"atom": "Si206", "bonds_angstrom": ["O 1.595", "O 1.596", "O 1.618", "O 1.674"], "bond_angles_degrees": [97.8, 99.8, 107.0, 110.8, 117.1, 120.6], "iao_charge": 1.77}]}, "band_edges_eV": {"HSE06": {"Si": {"valence": 0.0, "conduction": 1.13}, "amorphous SiO₂": {"valence": -3.68, "conduction": 3.79}, "amorphous HfO₂": {"valence": -2.85, "conduction": 2.7}}, "HISS": {"Si": {"valence": 0.0, "conduction": 1.41}, "amorphous SiO₂": {"valence": -4.2, "conduction": 4.35}, "amorphous HfO₂": {"valence": -3.23, "conduction": 3.12}}, "TASK": {"Si": {"valence": 0.0, "conduction": 1.0}, "amorphous SiO₂": {"valence": -3.45, "conduction": 5.04}, "amorphous HfO₂": {"valence": -2.6, "conduction": 2.72}}, "r²SCAN": {"Si": {"valence": 0.0, "conduction": 0.76}, "amorphous SiO₂": {"valence": -3.09, "conduction": 3.27}, "amorphous HfO₂": {"valence": -2.37, "conduction": 2.08}}, "G₀W₀ from HSE06, in the bulk crystal, on HSE06's scale, with no like correction to the defect's levels": {"known_error": "G₀W₀'s edges aren't shown to be better than the hybrids'. It has no vertex terms or vibrations, its gap of Si is 1.41 eV, or 26% over the 1.12 measured at room temperature, and a start from r²SCAN made seven crystals' gaps 6 to 15% narrower.", "Si": {"valence": -0.55, "conduction": 0.86}}}, "lowest held charges as the Fermi level rises through the gap of Si": {"HSE06": ["0"], "HISS": ["0"], "TASK": ["0"], "r²SCAN": ["0"]}, "charge_states": [{"charge": "0", "formation_energy_eV": {"HSE06": 0.0, "HISS": 0.0, "r²SCAN": 0.0}, "in_HSE06": {"net_spin_moment_mu_B": 0, "atoms": [{"atom": "Si206", "bonds_angstrom": {"O122": 1.595, "O217": 1.596, "O243": 1.618, "O153": 1.674}, "bond_angles_degrees": [97.8, 99.8, 107.0, 110.8, 117.1, 120.7], "iao_charge": 1.77, "iao_charge_in_the_clean_stack": 1.77}], "largest_move_of_a_host_atom_angstrom": {"within 5 Å": 0.0, "beyond": 0.01}, "included_correction_for_periodic_images_eV": 0.0, "near_atoms_angstrom": {"Si206": [0.0, 0.0, 0.0], "O122": [-1.59, 0.14, -0.06], "O217": [0.75, -0.38, -1.36], "O243": [0.35, -0.76, 1.38], "O153": [0.34, 1.57, 0.45], "Hf227": [-1.78, 2.19, 0.47], "Hf184": [-1.65, -1.2, 2.02], "Si254": [2.11, -1.26, -1.52], "Si225": [1.84, 2.25, 0.53], "O284": [-1.33, -2.58, 0.64], "O172": [-1.94, 0.97, 2.31], "O164": [1.78, -2.6, -0.68], "O247": [2.19, 2.27, -1.03], "O203": [2.84, 1.23, 1.27], "O176": [-1.45, 2.74, -1.36], "O196": [3.29, -0.5, -0.72], "O126": [2.82, -1.38, 1.77]}}, "change of HSE06's formation energy in a cell of twice the area, eV": 0.0}], "charges_tried_and_not_held": {"HSE06": {"−1": "an electron lay in the stack's own empty states, wholly or in part"}, "r²SCAN": {"−1": "an electron lay in the stack's own empty states, wholly or in part"}}, "run_times": ["r²SCAN relaxation in our DFT code (290 atoms): 198 s on 16 vCPUs (AMD EPYC).", "search of the defect's forms with the learned potential PET-MAD, 2 runs (290 atoms): 207 to 232 s each on 16 vCPUs (AMD EPYC, Intel Xeon).", "r²SCAN single point with a search for lower states in our DFT code (290 atoms): 184 s on 32 vCPUs (AMD EPYC).", "r²SCAN rough single points on the proposed forms in our DFT code, 2 runs (290 atoms): 198 to 203 s each on 16 vCPUs (AMD EPYC 9755, Intel Xeon 6975P-C).", "r²SCAN relaxation in our DFT code, 4 runs (290 atoms): 12 to 35 s each on one H100.", "relaxations with a learned potential, and not DFT, 2 runs (290 atoms): 8 to 15 s each on one shared H100.", "r²SCAN single point with a search for lower states in our DFT code (290 atoms): 20 s on one H100.", "HSE06 relaxation in our DFT code (290 atoms): 464 s on 32 vCPUs (AMD EPYC).", "HSE06 single point with a search for lower states in our DFT code (290 atoms): 86 s on one H200.", "HSE06 relaxation in our DFT code, 4 runs (290 to 580 atoms): 23 to 94 s each on one H100.", "HSE06 single point with a search for lower states in our DFT code (290 atoms): 72 s on one H100.", "HISS single point with a search for lower states in our DFT code (290 atoms): 91 s on one H100.", "HISS single point with a search for lower states in our DFT code (290 atoms): 100 s on one H200.", "TASK single point with a search for lower states in our DFT code (290 atoms): 21 s on one H100.", "TASK single point with a search for lower states in our DFT code (290 atoms): 185 s on 32 vCPUs (AMD EPYC)."]}